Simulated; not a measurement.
{"formula": "HgSe", "space_group": "F-43m", "property": "relaxed structure and ground state", "method": {"name": "MS2", "program": "VASP 6.6.1", "in_general": "The crystal is relaxed with density functional theory in VASP, a plane-wave PAW code, using MS2, a meta-GGA functional, with spin. DFT starts from a learned potential's guess (PET-MAD or PET-OMat) where that lies near the starting structure, and from the starting structure too where the guess goes far. A few collinear magnetic orders are tried wherever a moment survives, and the relaxation keeps the starting symmetry unless such an order lowers it. All this is at 0 K, for perfectly ordered crystals, without zero-point energy, spin–orbit coupling, a Hubbard U or long-range dispersion forces. VASP gives the energies, forces and stresses, and our own optimiser moves the atoms and the cell, with the stress corrected for the finite cutoff. In our tests, runs on one structure settled in states up to 0.17 eV per atom apart, and volumes were up to 8% too small."}, "structure": {"cell": {"a": 6.151}, "sites": [["Hg", "4a", 0, 0, 0], ["Se", "4c", 0.25, 0.25, 0.25]], "relaxed_in": "MS2", "starting_structure": "a measured one from the Crystallography Open Database", "before_relaxation": {"space_group": "F-43m", "cell": {"a": 6.072}, "sites": [["Hg", "4a", 0, 0, 0], ["Se", "4c", 0.25, 0.25, 0.25]]}}, "values": {"volume_Å3_per_atom": 29.09, "density_g_per_cm3": 7.98, "formation_energy_eV_per_atom": -0.177, "band_gap_eV": 0.0, "magnetic_order": "none"}, "measured": ["Measured at an unlisted temperature: a = 6.084 Å (Earley, American Mineralogist 35, 337, 1950; COD 9000047). The relaxed volume is 3.3% larger.", "The calculation began from the structure of COD 1538962 (Inorganic Materials (USSR) 25, 198, 1989)."], "notes_on_the_results": {"notes": ["Relaxed HgSe: space group F-43m, 2 atoms in the primitive cell, 29.09 Å³ per atom, 7.98 g/cm³", "Neighbours: Hg has 4 Se at 2.66 Å [HgSe₄ tetrahedron]. Se has 4 Hg at 2.66 Å.", "Formation energy: −0.177 eV per atom, from solid Hg (space group R-3m) and trigonal Se (space group P3_121).", "Magnetism: no moments. No lower state came from starting with parallel spins.", "Band gap (MS2): none, or under 0.05 eV, as the valence and conduction bands touch or nearly do. The density of states at the Fermi level, averaged over about 0.1 eV, is under 0.02 per eV per atom."]}, "run_times": {"this_calculation": ["VASP, MS2 single point, 3 runs (2 atoms, light settings): from 19 s (9×9×9 k-mesh) to 41 s (9×9×9 k-mesh, spin-polarised) on 4 vCPUs, summing to 81 s.", "The learned potential PET-OMat, finite-difference Hessian to precondition DFT's relaxation, 2 runs (2 atoms): 9 to 10 s each on 4 vCPUs (AMD EPYC).", "VASP, MS2 relaxation, 2 runs (2 atoms, 3 steps): 82 s (9×9×9 k-mesh) and 2.1 min (12×12×12 k-mesh) on 4 vCPUs (AMD EPYC).", "VASP, MS2 single point with band energies (2 atoms, 9×9×9 k-mesh, bands at 302 k-points): 2.4 min on 4 vCPUs (AMD EPYC).", "Together these used 30 vCPU-minutes."]}}